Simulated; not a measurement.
{"property": "adsorption energy", "adsorbate": "MoO2Cl2", "adsorbate_name": "dichlorodioxomolybdenum", "adsorbate_formula": "Cl2MoO2", "surface": "bare NiO(100)", "series": ["Adsorption of MoO2Cl2 on bare oxides, changing the oxide"], "definition": "The energy of the slab with one adsorbate, less those of the relaxed clean slab and the free adsorbate, so that a negative one means binding. It has no zero-point, thermal or spin–orbit term.", "method": "Plane-wave PAW DFT, with a dipole correction and Gaussian smearing of 0.01 eV, extrapolated to none. r²SCAN+rVV10 relaxed the slabs at a cutoff of 570 eV with the Γ point. rev-vdW-DF2, RPBE-D3 and HSE06-D3 are self-consistent single points on those structures, at 510 eV. D3 is the dftd3 library's, with zero damping for RPBE and Becke–Johnson damping for HSE06. The free adsorbate is in a box, at Γ. The DFT code's cutoffs are the middle of a smooth edge, and its single points have its search for lower electronic states. Its runs with the adsorbate are spin-polarised, with a free moment.", "slab": "The slab was cut from the bulk crystal, with 3 planes, of which the lowest is held. Its (111) planes of Ni have opposed moments, and the lattice is cubic, at that state's relaxed volume. Its back is bare and relaxed. Its cell has 48 Ni and 48 O, and one adsorbate on one side, which is 0.73 per nm².", "search": "The learned potential PET-MAD with D3, the learned potential PET-OMat with D3 and another learned potential proposed poses from 288 starts and 96 further moves. DFT took a few steps in 10 trials, and went on to relax 2. The search was for the whole molecule, and didn't look for its reactions, whose products may lie much lower. Starts were put in contact, so a barrier may lie between the gas and a structure here.", "known_errors": "Against 25 measured energies of small molecules on bare MgO, TiO₂ and ZnO, r²SCAN+rVV10 passed our check. It missed them by 0.12 eV on average (20% of their mean), always binding too strongly, and changes between like cases by 0.08 eV (23%). The other methods' errors in the energies were 9% in rev-vdW-DF2, 17% in RPBE-D3, 24% in HSE06-D3 and 19% in ωB97M-V. None of those adsorbates had Cl or Mo, so this case counts as unchecked. In 76 adsorptions of molecules on silicon and, less often, its oxide and nitride, mostly weak ones, the mean differences from our values corrected to CCSD(T) were 8% (0.05 eV) for r²SCAN+rVV10, 10% for rev-vdW-DF2, 12% for ωB97M-V, 15% for RPBE-D3 and 17% for HSE06-D3. In 70 random cases, two searches that were at least as thorough as this one differed by over 0.05 eV in five (by up to 1.2 eV, or about 50%), and in a sixth only one of them found a minimum with the molecule whole. So a lower structure is missed in a few per cent or more. In 25 cases, 1.3 to 2 times the area moved the energy by 0.02 eV on average (1%), and 0.19 at most. In 27 cases on nine crystalline faces, a slab half as thick again moved it by 0.01 eV on average (1%) and 0.08 at most, but on rutile TiO₂(110) the thickness moved it by up to 0.3 eV (12%).", "notes": ["No Hubbard U is applied to Ni."], "adsorption_energy_eV": {"r²SCAN+rVV10": -2.02, "rev-vdW-DF2": -1.78, "RPBE-D3": -1.77, "HSE06-D3": -1.89}, "agreement": "The 4 functionals agree on the sign. They span 0.25 eV, or 12% of r²SCAN+rVV10's value.", "log10_of_the_desorption_rate_per_s": {"about": "Only an estimate, which takes the binding energy for the barrier. Its prefactor of 1e16 per second is assumed, and could be off by two or three powers of ten. Each 0.1 eV of error in the energy is about another, and r²SCAN+rVV10 mostly binds too strongly, so the true rate is probably higher, and may lie outside the range. A reaction may come first.", "150 °C": {"r²SCAN+rVV10": -8, "range_over_the_functionals": [-8, -5]}, "300 °C": {"r²SCAN+rVV10": -2, "range_over_the_functionals": [-2, 0]}}, "in_r²SCAN+rVV10": {"geometry": {"about": "A bond here is a distance within 0.4 Å of the sum of two covalent radii, or 0.3 Å with H.", "binding": "Its Mo is bonded to 1 O of the surface; 1 of its Cl is bonded to 1 Ni of the surface; 2 of its O are each bonded to 1 Ni of the surface.", "bonds_to_the_surface": {"adsorbate Mo (which had bonds to 2 Cl and 2 O) to surface O (which had bonds to 5 Ni)": {"ang": [2.0], "bond_index_ICOBI": [0.69]}, "adsorbate Cl (which had bonds to 1 Mo) to surface Ni (which had bonds to 5 O)": {"ang": [2.37], "bond_index_ICOBI": [0.24]}, "adsorbate O (which had bonds to 1 Mo) to surface Ni (which had bonds to 5 O)": {"ang": [2.03, 2.08], "bond_index_ICOBI": [0.19, 0.17]}}, "height_of_its_lowest_O_over_the_outermost_Ni_and_O_ang": 2.07, "its_most_changed_bonds_free_and_adsorbed_ang": {"Mo–Cl": [[2.249, 2.464], [2.249, 2.29]], "Mo–O": [[1.675, 1.732], [1.675, 1.716]]}, "largest_move_in_the_slab_but_for_H_ang": {"O": 0.42}, "shortest_distance_to_its_periodic_images_ang": 8.43}, "parts_of_the_energy_eV": {"straining_the_slab": 0.79, "straining_the_adsorbate": 1.64, "joining_the_two_in_those_shapes": -4.45}, "rVV10's_term_within_the_whole_eV": -0.49, "bader_charges_e": {"net_on_the_adsorbate's_atoms": -0.29, "at_its_closest_bonds_before_and_after": {"adsorbate Mo (which had bonds to 2 Cl and 2 O)": [2.46, 2.53], "surface O (which had bonds to 5 Ni)": [-1.25, -1.22], "adsorbate Cl (which had bonds to 1 Mo)": [-0.48, -0.59], "adsorbate O (which had bonds to 1 Mo)": [-0.75, -0.88]}}, "dipole_of_the_free_adsorbate_debye": 1.22, "shift_of_the_vacuum_level_on_adsorption_eV": 0.82, "moments_muB": {"free_adsorbate": 0.0, "clean_slab": 0.0, "slab_with_the_adsorbate": 0.0, "of_which_on_the_adsorbate_by_hirshfeld": 0.0, "sum_of_the_slab's_atoms'_sizes_clean_and_covered": [77.9, 77.9]}, "vibrations": {"about": "Harmonic and unscaled. The slab is fixed but for atoms bonded to the adsorbate (unless 6.5 or more times as heavy as their partner), so some modes are partly the slab's. The zero-point change is with all of it fixed. The adsorbed list has only modes with over 12% of their kinetic energy on the adsorbate, so it may lack the Mo–O stretching against the surface, in which mostly the slab's lighter atom moves. Modes against the surface are rough, and those under 100 cm⁻¹ aren't listed.", "free_per_cm": [1036, 1007, 458, 440, 344, 240, 207, 177, 117], "adsorbed_per_cm": [923, 875, 522, 402, 391, 354, 330, 320, 288, 265, 252, 244, 195, 168, 153, 114], "change_of_zero_point_energy_on_adsorption_eV": 0.03}, "other_relaxed_structures": [{"binding": "Its Mo is bonded to 1 O of the surface; 2 of its Cl are each bonded to 1 Ni of the surface; 1 of its O is bonded to 1 Ni of the surface. Within the slab 1 Ni–O bond opened.", "closest_bonds": ["adsorbate Mo (which had bonds to 2 Cl and 2 O) to surface O (which had bonds to 5 Ni), 2.05 Å", "adsorbate Cl (which had bonds to 1 Mo) to surface Ni (which had bonds to 5 O), 2.36 Å"], "energy_from_the_same_zero_eV": -1.9}], "structure": {"about": "In Å, from the slab's nearest atom, with z along the outward normal.", "cell_ang": [[11.737, 0.0, 0.0], [0.0, 11.737, 0.0], [0.0, 0.0, 25.0]], "adsorbate": ["Mo 0.15 -0.62 1.89", "O -1.36 -1.44 1.67", "O 1.43 -1.75 1.73", "Cl -0.12 -0.32 4.15", "Cl 1.29 1.56 2.06"], "nearest_atoms_of_the_slab": ["O 0.00 0.00 0.00", "Ni -1.54 -1.65 -0.35", "Ni 1.56 -1.67 -0.35", "Ni 1.52 1.43 -0.29", "O 0.00 -3.06 -0.45", "O -2.93 -0.11 -0.43", "O 2.97 -3.10 -0.45", "O 2.96 -0.13 -0.42", "O -0.03 2.85 -0.45", "O -2.96 -3.09 -0.44", "O 2.97 2.85 -0.44", "Ni -1.51 1.41 -0.40", "Ni 1.47 -4.53 -0.43", "Ni 4.42 -1.59 -0.42", "Ni -4.41 -1.59 -0.42", "Ni 1.47 4.29 -0.42", "Ni -1.47 -4.53 -0.42"]}}, "orbital_levels_from_the_vacuum_eV": {"about": "A thin slab's edges differ from a thick crystal's, and may be those of either face. An empty level within 1.2 eV of the vacuum is left out.", "r²SCAN+rVV10": {"clean_slab_over_the_whole_zone": {"highest_filled": -4.78, "lowest_empty": -2.9}, "free_adsorbate": {"highest_filled": -8.68, "lowest_empty": -4.51}, "with_the_adsorbate_on_the_mesh": {"highest_filled": -5.55, "lowest_empty": -4.73, "shares_of_those_on_the_adsorbate": [0.0, 0.83]}}, "HSE06": {"clean_slab_over_the_whole_zone": {"highest_filled": -5.59, "lowest_empty": -2.0}, "free_adsorbate": {"highest_filled": -9.54, "lowest_empty": -4.26}, "with_the_adsorbate_on_the_mesh": {"highest_filled": -6.39, "lowest_empty": -4.43, "shares_of_those_on_the_adsorbate": [0.0, 0.87]}}}, "runs_below": "They are those on the slab with its adsorbate, and any that ran out of memory. The references' had like inputs, and are left out with their warnings. The first steps were stopped after six on purpose, which the DFT code can call a failure.", "run_times": ["relaxations with a learned potential, and not DFT (101 atoms): 17 s on one shared H100.", "search for poses with the learned potential PET-MAD-S 1.6.0 and D3 (101 atoms): 853 s on 16 vCPUs (Intel Xeon).", "search for poses with the learned potential PET-OMat-S 1.0.0 and D3 (101 atoms): 802 s on 16 vCPUs (AMD EPYC).", "r²SCAN+rVV10 first steps from several poses in the DFT code, 3 runs (101 atoms): 237 to 527 s each on 8 vCPUs (AMD EPYC).", "r²SCAN+rVV10 relaxation (101 atoms): 461 s on 8 vCPUs (Intel Xeon).", "r²SCAN+rVV10 forces at displaced structures, for vibrations, in the DFT code (101 atoms): 3,165 s on 8 vCPUs (AMD EPYC).", "r²SCAN+rVV10 single point, 2 runs (101 atoms): 379 to 434 s each on 8 vCPUs (AMD EPYC, Intel Xeon).", "rev-vdW-DF2 and RPBE single points (101 atoms): 508 s on 8 vCPUs (Intel Xeon).", "run in the DFT code that needed more memory: 1,660 s on 8 vCPUs (Intel Xeon).", "HSE06 single point (101 atoms): 1,678 s on 16 vCPUs (Intel Xeon)."]}